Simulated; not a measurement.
{"formula": "Ti3Au2In3", "space_group": "P-62m", "property": "plasma frequency and Fermi velocity", "method": {"name": "r²SCAN", "program": "The DFT code and BoltzTraP2 26.3.1", "known_error": "In our tests on 28 metals, its plasma frequencies missed the measured ones by 13% in the median and were mostly too high, most of all in the magnets Fe and FeSn, at 1.7 and 2.6 times the measured."}, "notes": ["BoltzTraP2 interpolated the bands from 275 irreducible k-points. The sums over the Fermi surface are at 300 K, without spin–orbit coupling. The plasma frequency is Drude's, unscreened. All electrons are taken to have one mean free path λ, which isn't calculated. Correlations that make electrons heavier are left out.", "These are the figures of the magnetic order that is given, and can change much with that order.", "The remaining notes are on the crystal's structure and ground state.", "r²SCAN can give a metal moments that are too large, or that the real one lacks, and can choose the wrong order."], "caution": "The crystal's structure or ground state is in some doubt; see the notes after the results.", "structure": {"cell": {"a": 7.524, "c": 3.095}, "sites": [["Ti", "3f", 0.3934, 0, 0], ["Au", "2d", "1/3", "2/3", 0.5], ["In", "3g", 0.761, 0, 0.5]], "relaxed_in": "r²SCAN", "starting_structure": "a calculated one from the Alexandria database"}, "values": {"plasma_frequency_eV": 2.69, "rms_fermi_velocity_1e5_m_per_s": 3.0, "resistivity_times_mean_free_path_1e-16_ohm_m2": 22.8, "lowest_plasma_frequency_eV": 2.67, "highest_plasma_frequency_eV": 2.7, "resistivity_times_mean_free_path_along_best_axis_1e-16_ohm_m2": 22.8, "resistivity_times_mean_free_path_along_worst_axis_1e-16_ohm_m2": 22.9, "spin_polarisation_of_current_percent": -24}, "ground_state": {"method": "r²SCAN", "program": "dft", "energy_above_hull_meV_per_atom": 20, "magnetic_order": "ferrimagnetic", "kind_of_order_is_decided_in_this_method": false}, "notes_on_the_results": {"notes": ["The plasma frequency is 2.70 eV in the ab plane and 2.67 along c, with a root mean square of 2.69.", "The resistivity times λ is 22.8 × 10⁻¹⁶ Ω m² in the ab plane and 22.9 along c, with a harmonic mean of 22.8.", "The mean plasma frequency is 1.66 eV for the majority spin and 2.12 eV for the minority spin, which add in squares. In these sums the two spins have 0.33 and 0.26 states per eV and atom, with root-mean-square velocities of 2.47 and 3.55 × 10⁵ m/s. With one relaxation time, the current's spin polarisation is 24%, in favour of the minority spin.", "The remaining notes are on the crystal's structure and ground state.", "The magnetic order is undecided, since the lowest states are too close to rank with confidence.", "A non-collinear magnetic order, of which none was calculated, is likely to be lower."]}, "run_times": {"this_property": ["r²SCAN single point with band energies, 3 runs (8 atoms, 768 k-points, spin-polarised): from 32 s (bands at 104 k-points) to 60 s (bands at 320 k-points) on 16 vCPUs (AMD EPYC), summing to 2.2 min.", "BoltzTraP2, band interpolation and Boltzmann transport, 2 runs (8 atoms): 6 s (13 bands, 104 irreducible k-points) and 6 s (14 bands, 275 irreducible k-points) on 4 vCPUs (AMD EPYC).", "Together these used 37 vCPU-minutes."]}}